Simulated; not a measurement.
{"formula": "ScCo2Ga", "space_group": "Fm-3m", "property": "orbital make-up of the electronic states", "method": {"name": "r²SCAN, with Löwdin's projections of the states", "program": "our DFT code", "known_error": "In our tests on 61 crystals, our DFT code and VASP agreed within 0.05 eV on a centre and 1 point on a share nine times in ten, but another choice of orbitals often changes a share by 10 to 60% of itself, and typically moves a centre by 0.1 eV, or by 0.3 for an early metal's d and 0.7 for a metal's p."}, "notes": ["Our DFT code projects the states on free atoms' orbitals, made orthogonal by Löwdin's method, and our own script averages over energy, so counts and shares are approximate.", "A shell's centre is the mean energy of the middle 80% of its filled states, over all its element's atoms, and its marks are the means around their 10% and 90% points. Its count includes its share of the bonds, so a formally empty shell has one too.", "Energies are from the Fermi level, and states are counted down to −12 eV, or −17 for Sc 3d, Ga 4s and Ga 4p. A shell may have gaps between its marks, so its centre is a mean and needn't be a level. Weight in a distant band can pull a mark far out, and the centre too.", "Densities of states are of both spins, and are converged to about 5%, except beside narrow peaks and in dips. Those at the Fermi level are averaged over about 0.1 eV, so beside a steep edge they take in its tail.", "The rest of the states lies in shells that aren't named, such as most elements' outer s, or in no orbital, as between the atoms. Most metals' empty p shells aren't projected on, so their neighbours' counts and shares take in part of that weight.", "The d shell of Sc is wide enough to take in part of the neighbours' states, so its weight in the filled states and at the Fermi level can be too high.", "The remaining notes are on the crystal's structure and ground state.", "r²SCAN puts the magnetic metals Cr, Fe and Co too low in energy beside many of their compounds, so one that has been made can seem unstable, most of all where that element is among its competing phases.", "r²SCAN can give a metal moments that are too large, or that the real one lacks, and can choose the wrong order."], "caution": "The crystal's structure or ground state is in some doubt; see the notes after the results.", "values": {"filled_shells": {"Sc 3d": {"electrons_per_atom": 2.1, "centre_eV": -1.91, "lower_mark_eV": -5.1, "upper_mark_eV": -0.4}, "Co 3d": {"electrons_per_atom": 7.9, "centre_eV": -1.42, "lower_mark_eV": -2.9, "upper_mark_eV": -0.5}, "Ga 4s": {"electrons_per_atom": 1.2, "centre_eV": -6.98, "lower_mark_eV": -8.3, "upper_mark_eV": -3.1}, "Ga 4p": {"electrons_per_atom": 2.7, "centre_eV": -2.89, "lower_mark_eV": -4.8, "upper_mark_eV": -0.7}}, "states_at_the_fermi_level_per_eV_per_atom": 0.42, "mean_states_per_eV_per_atom_in_ranges_from_the_fermi_level": {"−1.5 to 0 eV": 1.85, "−0.3 to 0 eV": 0.7, "0 to 0.3 eV": 0.28, "0 to 1.5 eV": 0.32}, "shares_at_the_fermi_level_percent": {"Co 3d": 56, "Sc 3d": 19, "Ga 4p": 16, "Ga 4s": 1, "the rest": 9}, "states_at_the_fermi_level_per_eV_per_atom_of_its_element": {"Sc 3d": 0.31, "Co 3d": 0.47, "Ga 4s": 0.019, "Ga 4p": 0.26}}, "structure": {"cell": {"a": 5.967}, "sites": [["Sc", "4a", 0, 0, 0], ["Co", "8c", 0.25, 0.25, 0.25], ["Ga", "4b", 0.5, 0.5, 0.5]], "relaxed_in": "r²SCAN", "starting_structure": "a calculated one from the Open Quantum Materials Database"}, "ground_state": {"method": "r²SCAN", "program": "our DFT code", "energy_above_hull_meV_per_atom": 39, "magnetic_order": "antiferromagnetic"}, "notes_on_the_results": {"notes": ["Within 1.5 eV of the Fermi level the density of states, per eV and atom and averaged over about 0.1 eV, is highest (2.66) at −1.00 eV. It stays above half of that from −1.63 to −0.33 eV, which reaches beyond those 1.5 eV. Within 1.5 eV of the Fermi level it is lowest (0.24) at +0.45 eV.", "The remaining notes are on the crystal's structure and ground state.", "In its magnetic order, a distortion strains the crystal by up to 1.5%, which is averaged out in the structure that is given."]}, "run_times": {"this_property": ["Our DFT code, r²SCAN single point with density of states (8 atoms, 486 k-points, 2,816-point k-mesh for the density of states, spin-polarised): 25 s on 16 vCPUs (AMD EPYC)."]}}